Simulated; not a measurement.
{"formula": "Al7BN8", "space_group": "Cm", "property": "a dopant's or impurity's charge states, levels and formation energy", "of": {"defect": "P on N's site", "site": ["N", "2a", 0.4203, 0, 0.671]}, "series": ["Guests on N's site in Al7BN8 (Cm)", "P on N's site in different crystals"], "results": {"r²SCAN": {"method": {"name": "r²SCAN supercell at one k-point, searched from several starting structures in PBEsol, corrected for its size, and set against HSE06's band edges, with the energies of the states that are stable or nearly so from a larger supercell of 240 atoms", "program": "VASP 6.6.1 for the supercells and the alignment of the band edges, and our DFT code for the host's permittivities, gap in HSE06 and competing phases, with our own scripts for the search, the relaxations and the size correction", "known_error": "As it's run here, against 16 measured levels of s and p elements on a site (12 in Si or Ge), this method was 0.09 eV off on average, or 7% of the gap (34% at worst), where guessing mid-gap is 31% off. That passed our mark. It gave no value for 2 more. The tests of the method as it's run here weren't blind: the calculation, and our rules for which values count, were refined after results on those cases had been seen, though nothing was fitted to them. Formation energies were checked only for 8 interstitial 3d metals in Si, and were 0.43 eV (16%) from measured ones on average, and mostly too low.", "formation_energies": "They are VASP's, all lowered by 0.14 eV, which is our DFT code's difference from it on single points at a charge of 0, each with its own elements. That is because VASP's PAW files here are lighter."}, "values": {"host_band_gap_in_HSE06_eV": 5.08, "stable_charges": [6, 5, 4, 2, 0], "further_charges_may_be_stable": true, "transition_levels": [{"charges": "+6/+5", "above_valence_band_eV": 0.65, "below_conduction_band_eV": 4.43}, {"charges": "+5/+4", "above_valence_band_eV": 0.76, "below_conduction_band_eV": 4.32}, {"charges": "+4/+2", "above_valence_band_eV": 1.3, "below_conduction_band_eV": 3.79}, {"charges": "+2/0", "above_valence_band_eV": 1.37, "below_conduction_band_eV": 3.71}], "formation_energy_with_fermi_level_at_valence_band_top_eV": {"+6": -4.42, "+5": -3.76, "+4": -3.0, "+3": -1.1, "+2": -0.4, "+1": 1.17, "0": 2.34}, "formation_energy_with_fermi_level_in_mid_gap_eV": 2.34, "growth_for_these_energies": {"favours_the_defect": "most", "chemical_potentials_from_elements_at_0_K_eV": {"P": 0.0}, "in_equilibrium_with": ["the phases into which the crystal would decompose, in its place", "solid AlP from the Materials Project", "solid AlN from the Materials Project"]}, "unpaired_electrons": {"+6": 0, "+5": 1, "+4": 0, "+2": 0, "0": 0}, "capture_of_a_carrier": {"charge_before": 2, "captures": "electron", "zero_phonon_line_eV": 3.51, "relaxation_energy_eV": 2.1, "mean_phonon_energy_meV": null, "huang_rhys_factor": null, "classical_barrier_to_nonradiative_capture_eV": null, "emission_peak_if_radiative_eV": 1.41, "emission_width_at_300_K_eV": null}}, "bader_charges": {"method": "Bader's partition of r²SCAN's density in our DFT code, on VASP's structures and spins, in units of e. They are usually much smaller than formal charges.", "doubt": "For this defect, or for many in silicon, our DFT code warned of the partition, or left some electrons in basins without a nucleus. So all these charges may be far off.", "by_the_cell's_charge": {"+6": {"guest": 1.97, "atom_that_it_replaces": -2.43, "nearest_neighbours": [{"element": "N", "count": 3, "mean_charge": -2.34, "in_the_perfect_crystal": -2.47}]}, "+5": {"guest": 1.17, "atom_that_it_replaces": -2.43, "nearest_neighbours": [{"element": "N", "count": 2, "mean_charge": -2.33, "in_the_perfect_crystal": -2.45}]}, "+4": {"guest": 0.48, "atom_that_it_replaces": -2.43, "nearest_neighbours": [{"element": "N", "count": 2, "mean_charge": -2.31, "in_the_perfect_crystal": -2.45}]}, "+2": {"guest": -1.02, "atom_that_it_replaces": -2.43, "nearest_neighbours": [{"element": "Al", "count": 2, "mean_charge": 2.47, "in_the_perfect_crystal": 2.5}, {"element": "B", "count": 1, "mean_charge": 2.16, "in_the_perfect_crystal": 2.16}, {"element": "N", "count": 1, "mean_charge": -2.17, "in_the_perfect_crystal": -2.39}]}, "0": {"guest": -2.08, "atom_that_it_replaces": -2.43, "nearest_neighbours": [{"element": "Al", "count": 3, "mean_charge": 2.46, "in_the_perfect_crystal": 2.5}, {"element": "B", "count": 1, "mean_charge": 1.88, "in_the_perfect_crystal": 2.16}]}, "−2": {"guest": -2.1, "atom_that_it_replaces": -2.43, "nearest_neighbours": [{"element": "Al", "count": 3, "mean_charge": 2.46, "in_the_perfect_crystal": 2.5}, {"element": "B", "count": 1, "mean_charge": 1.88, "in_the_perfect_crystal": 2.16}]}}}, "second_code": {"method": "Our DFT code repeated the stable states in r²SCAN as single points on VASP's structures and spins, with its own PAW files and its own energies of the elements. It then searched each for a lower electronic state, with the spin free and the atoms held. The structures, the band edges, any change in a larger supercell and any hydrogen-like estimate are taken from the first calculation, so those aren't checked.", "levels_above_valence_band": {"(+6/+5)": {"VASP_eV": 0.65, "dft_eV": 0.71, "difference_as_percent_of_the_gap": 1.2}, "(+5/+4)": {"VASP_eV": 0.76, "dft_eV": 0.76, "difference_as_percent_of_the_gap": -0.1}, "(+4/+2)": {"VASP_eV": 1.3, "dft_eV": 1.3, "difference_as_percent_of_the_gap": 0.1}, "(+2/0)": {"VASP_eV": 1.37, "difference_as_percent_of_the_gap": 0.3}}, "formation_energy_from_the_elements_in_mid_gap": {"VASP_eV": 4.24, "dft_eV": 4.1, "difference_as_percent": -3.2}, "search_by_charge": {"+6": "It found no state more than 0.05 eV lower.", "+5": "It found no state more than 0.05 eV lower.", "+4": "It found no state more than 0.05 eV lower.", "+2": "It found no state more than 0.05 eV lower.", "0": "It found no state more than 0.05 eV lower.", "−2": "It found no state more than 0.05 eV lower."}}, "g0w0": {"method": "Our DFT code ran G₀W₀ from r²SCAN, without spin–orbit coupling, on the host's own cell, with a k-mesh of 3×3×3, and on the defect's closed shells, with the supercell's 96 sites and one k-point. A closed shell's quasiparticle gives the level with the atoms held, and our own code corrects that for the cell's size, taking its charge as a point. VASP's energy of the relaxation that follows is added where an electron leaves, and subtracted where one arrives. A level that takes several electrons at once is the mean of its steps. These levels weren't converged in the cell's size or checked against measurements, and a d or f level can depend strongly on the functional from which G₀W₀ starts.", "host's_gap_eV": 5.84, "levels": {"(+6/+5)": {"r²SCAN's_level_as_percent_of_HSE06's_gap": 13, "G₀W₀'s_level_above_its_valence_band_eV": 1.0, "as_percent_of_its_gap": 17, "steps": [{"from_charge": 6, "to_charge": 5, "G₀W₀'s_level_with_the_atoms_held_eV": 2.58, "change_in_a_larger_supercell_eV": -0.23}]}, "(+5/+4)": {"r²SCAN's_level_as_percent_of_HSE06's_gap": 15, "G₀W₀'s_level_above_its_valence_band_eV": 0.81, "as_percent_of_its_gap": 14, "steps": [{"from_charge": 4, "to_charge": 5, "G₀W₀'s_level_with_the_atoms_held_eV": -0.05, "change_in_a_larger_supercell_eV": -0.04}]}, "(+4/+2)": {"r²SCAN's_level_as_percent_of_HSE06's_gap": 26, "G₀W₀'s_level_above_its_valence_band_eV": 1.46, "as_percent_of_its_gap": 25, "steps": [{"from_charge": 4, "to_charge": 3, "G₀W₀'s_level_with_the_atoms_held_eV": 3.55, "change_in_a_larger_supercell_eV": 0.09}, {"from_charge": 2, "to_charge": 3, "G₀W₀'s_level_with_the_atoms_held_eV": -0.27, "r²SCAN's_relaxation_energy_eV": 0.64, "change_in_a_larger_supercell_eV": 0.29}]}, "(+2/0)": {"r²SCAN's_level_as_percent_of_HSE06's_gap": 27, "G₀W₀'s_level_above_its_valence_band_eV": 1.56, "as_percent_of_its_gap": 27, "steps": [{"from_charge": 2, "to_charge": 1, "G₀W₀'s_level_with_the_atoms_held_eV": 3.94, "r²SCAN's_relaxation_energy_eV": 2.1, "change_in_a_larger_supercell_eV": 0.09}, {"from_charge": 0, "to_charge": 1, "G₀W₀'s_level_with_the_atoms_held_eV": 0.62, "r²SCAN's_relaxation_energy_eV": 0.56, "change_in_a_larger_supercell_eV": 0.01}]}}}}, "HSE06": {"method": {"name": "HSE06 supercell at one k-point, with the atoms relaxed from where r²SCAN left them after a search in PBEsol, and corrected for its size, with r²SCAN's changes of energy in a larger supercell of 240 atoms", "program": "Our DFT code, after the semilocal runs in VASP 6.6.1, with our own scripts for the search, the relaxations and the size correction", "known_error": "As it's run here, against 18 measured levels of s and p elements on a site (13 in Si or Ge), this method was 0.08 eV off on average, or 9% of the gap (36% at worst), and mostly too high, where guessing mid-gap is 32% off. That passed our mark. The tests of the method as it's run here weren't blind: the calculation, and our rules for which values count, were refined after results on those cases had been seen, though nothing was fitted to them."}, "values": {"host_band_gap_eV": 5.04, "stable_charges": null, "transition_levels": [{"charges": "+6/+4", "above_valence_band_eV": 0.68, "below_conduction_band_eV": 4.37}, {"charges": "+4/+2", "above_valence_band_eV": 1.26, "below_conduction_band_eV": 3.78}, {"charges": "+2/0", "above_valence_band_eV": 1.34, "below_conduction_band_eV": 3.71}, {"charges": "0/-2", "above_valence_band_eV": null, "below_conduction_band_eV": null}]}}, "DD-RSH-CAM": {"method": {"name": "DD-RSH-CAM supercell at one k-point, with the atoms relaxed from where r²SCAN left them after a search in PBEsol, and corrected for its size, with r²SCAN's changes of energy in a larger supercell of 240 atoms", "program": "Our DFT code, after the semilocal runs in VASP 6.6.1, with our own scripts for the search, the relaxations and the size correction", "known_error": "As it's run here, against 16 measured levels of s and p elements on a site (13 in Si or Ge), this method was 0.10 eV off on average, or 10% of the gap (42% at worst), and mostly too high, where guessing mid-gap is 31% off. That passed our mark. It gave no value for 2 more. The tests of the method as it's run here weren't blind: the calculation, and our rules for which values count, were refined after results on those cases had been seen, though nothing was fitted to them."}, "values": {"host_band_gap_eV": 5.89, "stable_charges": null, "transition_levels": [{"charges": "+6/+4", "above_valence_band_eV": 1.25, "below_conduction_band_eV": 4.64}, {"charges": "+4/+2", "above_valence_band_eV": 1.85, "below_conduction_band_eV": 4.05}, {"charges": "+2/0", "above_valence_band_eV": 1.97, "below_conduction_band_eV": 3.92}, {"charges": "0/-2", "above_valence_band_eV": null, "below_conduction_band_eV": null}]}}}, "formation_energy_from_the_elements_in_mid_gap": {"about": "The guest comes from its element at 0 K, and any atom that it replaces returns to its own, so no compound limits their chemical potentials. The Fermi level is in the middle of HSE06's gap, and each method has its own lowest charge there. The elements have r²SCAN's structures and magnetic orders in each method, but for weak moments and moves worth under 0.05 eV, and any change that r²SCAN found in a larger supercell is added in each. Unless it's noted otherwise, the r²SCAN and rev-vdW-DF2 values are VASP's, shifted by our DFT code's difference from it on single points in r²SCAN. The HSE06 value comes from the same code and supercells as its levels, with no dispersion forces. The rev-vdW-DF2 value comes from single points in VASP on r²SCAN's structures and spins, at each charge within 0.5 eV of the lowest in r²SCAN. HSE06's and rev-vdW-DF2's formation energies haven't been checked against measurements.", "r²SCAN": {"program": "VASP, shifted towards our DFT code", "charge": 0, "energy_eV": 4.1}, "HSE06": {"program": "our DFT code", "charge": 0, "energy_eV": 3.79, "by_charge_with_fermi_level_at_valence_band_top_eV": {"+6": -2.77, "+4": -1.41, "+2": 1.11, "0": 3.79}}, "rev-vdW-DF2": {"program": "VASP, shifted towards our DFT code", "charge": 0, "energy_eV": 4.13}, "agreement": {"on_the_sign": "they agree", "spread_eV": 0.34, "spread_as_percent_of_the_mean_size": 8}}, "explaining_quantities": {"about": "These are for the first supercell, and the charges that came out stable, except those whose energy is only an estimate. Each functional relaxes from the last one's structure, and stops once it's predicted to gain under 8 meV more (16 in r²SCAN, after its first step), so distances may be a few hundredths of an Å off its own minimum, or still the last one's. One k-point can split bonds that should be equal, by as much as 6% for a soft centre in a narrow gap, and so a splitting of that size doesn't show a real distortion. A guest's move off its site may be false too. Orbitals are Kohn–Sham ones at the supercell's one k-point, which misses the band edges, and count from that functional's own valence-band top with no correction for the cell's charge, so they aren't transition levels. The nearest atoms needn't all be bonded.", "host_band_edges_on_r²SCAN's_structure_with_the_mean_potentials_aligned": {"r²SCAN": {"valence_band_top_eV": 0.0, "conduction_band_bottom_eV": 4.35}, "HSE06": {"valence_band_top_eV": -0.65, "conduction_band_bottom_eV": 4.43}}, "host_static_permittivity_in_r²SCAN_principal_values": [8.9, 9.5, 9.6], "r²SCAN": {"moments_and_shares": "within VASP's atomic spheres", "nearest_atoms_of_the_replaced_atom_Å": {"B": [1.63], "Al": [1.89, 1.91, 1.91]}, "by_charge": {"+6": {"nearest_atoms_Å": {"N": [1.7, 1.81], "Al": [2.4]}, "guest_off_its_site_Å": 1.64, "largest_move_of_a_host_atom_Å": 2.1, "the_cell's_moment_μB": 0, "highest_filled_orbital": {"eV": -0.13, "percent_on_the_guest": 0}, "lowest_empty_orbital": {"eV": 3.24, "percent_on_the_guest": 26}}, "+5": {"nearest_atoms_Å": {"N": [1.71], "Al": [2.5, 2.54]}, "guest_off_its_site_Å": 1.5, "largest_move_of_a_host_atom_Å": 1.92, "the_cell's_moment_μB": 1, "moment_on_the_guest_μB": 0.3, "highest_filled_orbital": {"eV": 0.96, "percent_on_the_guest": 41}, "lowest_empty_orbital": {"eV": 2.27, "percent_on_the_guest": 47}}, "+4": {"nearest_atoms_Å": {"N": [1.78], "Al": [2.34, 2.57]}, "largest_move_of_a_host_atom_Å": 1.81, "the_cell's_moment_μB": 0, "highest_filled_orbital": {"eV": 1.27, "percent_on_the_guest": 42}, "lowest_empty_orbital": {"eV": 3.45, "percent_on_the_guest": 27}}, "+2": {"nearest_atoms_Å": {"N": [1.87], "B": [2.05], "Al": [2.21, 2.26, 2.29]}, "guest_off_its_site_Å": 0.27, "largest_move_of_a_host_atom_Å": 0.9, "the_cell's_moment_μB": 0, "highest_filled_orbital": {"eV": 0.38, "percent_on_the_guest": 37}, "lowest_empty_orbital": {"eV": 3.07, "percent_on_the_guest": 22}}, "0": {"nearest_atoms_Å": {"B": [1.93], "Al": [2.16, 2.17, 2.17]}, "guest_off_its_site_Å": 0.04, "largest_move_of_a_host_atom_Å": 0.29, "the_cell's_moment_μB": 0, "highest_filled_orbital": {"eV": 0.58, "percent_on_the_guest": 38}, "lowest_empty_orbital": {"eV": 4.9, "percent_on_the_guest": 0}}, "-2": {"is_settled": false, "nearest_atoms_Å": {"B": [1.94], "Al": [2.17, 2.17, 2.18]}, "guest_off_its_site_Å": 0.04, "largest_move_of_a_host_atom_Å": 0.31, "the_cell's_moment_μB": 0, "highest_filled_orbital": {"eV": 2.87, "percent_on_the_guest": 0}, "lowest_empty_orbital": {"eV": 4.89, "percent_on_the_guest": 0}}}}, "HSE06": {"moments_and_shares": "Hirshfeld's and Voronoi's, in our DFT code", "nearest_atoms_of_the_replaced_atom_Å": {"B": [1.63], "Al": [1.89, 1.91, 1.91]}, "by_charge": {"+6": {"is_settled": false, "nearest_atoms_Å": {"N": [1.7, 1.8], "Al": [2.4]}, "guest_off_its_site_Å": 1.64, "largest_move_of_a_host_atom_Å": 2.09, "the_cell's_moment_μB": 0, "highest_filled_orbital": {"eV": -0.16, "percent_on_the_guest": 0}, "lowest_empty_orbital": {"eV": 4.05, "percent_on_the_guest": 19}}, "+4": {"is_settled": false, "nearest_atoms_Å": {"N": [1.78], "Al": [2.33, 2.59]}, "guest_off_its_site_Å": 1.35, "largest_move_of_a_host_atom_Å": 1.81, "the_cell's_moment_μB": 0, "highest_filled_orbital": {"percent_on_the_guest": 41}, "lowest_empty_orbital": {"eV": 4.27, "percent_on_the_guest": 28}}, "+2": {"is_settled": false, "nearest_atoms_Å": {"N": [1.85], "B": [2.07], "Al": [2.22, 2.27, 2.3]}, "guest_off_its_site_Å": 0.28, "largest_move_of_a_host_atom_Å": 0.9, "the_cell's_moment_μB": 0, "highest_filled_orbital": {"eV": 0.52, "percent_on_the_guest": 37}, "lowest_empty_orbital": {"eV": 4.06, "percent_on_the_guest": 21}}, "0": {"is_settled": false, "nearest_atoms_Å": {"B": [1.93], "Al": [2.18, 2.19, 2.19]}, "guest_off_its_site_Å": 0.03, "largest_move_of_a_host_atom_Å": 0.3, "the_cell's_moment_μB": 0, "highest_filled_orbital": {"eV": 0.7, "percent_on_the_guest": 38}, "lowest_empty_orbital": {"eV": 5.58, "percent_on_the_guest": 1}}, "-2": {"is_settled": false, "nearest_atoms_Å": {"B": [1.94], "Al": [2.18, 2.19, 2.2]}, "guest_off_its_site_Å": 0.03, "largest_move_of_a_host_atom_Å": 0.32, "the_cell's_moment_μB": 0, "highest_filled_orbital": {"eV": 3.1, "percent_on_the_guest": 0}, "lowest_empty_orbital": {"eV": 5.62, "percent_on_the_guest": 1}}}}, "DD-RSH-CAM": {"moments_and_shares": "Hirshfeld's and Voronoi's, in our DFT code", "nearest_atoms_of_the_replaced_atom_Å": {"B": [1.63], "Al": [1.89, 1.91, 1.91]}, "by_charge": {"+6": {"is_settled": false, "nearest_atoms_Å": {"N": [1.8], "Al": [2.4]}, "guest_off_its_site_Å": 1.66, "largest_move_of_a_host_atom_Å": 2.11, "the_cell's_moment_μB": 0, "highest_filled_orbital": {"eV": -0.17, "percent_on_the_guest": 0}, "lowest_empty_orbital": {"eV": 5.04, "percent_on_the_guest": 18}}, "+4": {"is_settled": false, "nearest_atoms_Å": {"Al": [2.34, 2.57]}, "guest_off_its_site_Å": 1.38, "largest_move_of_a_host_atom_Å": 1.81, "the_cell's_moment_μB": 0, "highest_filled_orbital": {"eV": 1.63, "percent_on_the_guest": 42}, "lowest_empty_orbital": {"eV": 5.26, "percent_on_the_guest": 26}}, "+2": {"is_settled": false, "nearest_atoms_Å": {"N": [1.84], "B": [2.09], "Al": [2.21, 2.27]}, "guest_off_its_site_Å": 0.28, "largest_move_of_a_host_atom_Å": 0.91, "the_cell's_moment_μB": 0, "highest_filled_orbital": {"eV": 0.66, "percent_on_the_guest": 39}, "lowest_empty_orbital": {"eV": 5.04, "percent_on_the_guest": 20}}, "0": {"is_settled": false, "nearest_atoms_Å": {"B": [1.94], "Al": [2.18, 2.19, 2.19]}, "guest_off_its_site_Å": 0.03, "largest_move_of_a_host_atom_Å": 0.31, "the_cell's_moment_μB": 0, "highest_filled_orbital": {"eV": 0.8, "percent_on_the_guest": 40}, "lowest_empty_orbital": {"eV": 6.49, "percent_on_the_guest": 1}}, "-2": {"is_settled": false, "nearest_atoms_Å": {"B": [1.95], "Al": [2.19, 2.19, 2.2]}, "guest_off_its_site_Å": 0.03, "largest_move_of_a_host_atom_Å": 0.32, "the_cell's_moment_μB": 0, "highest_filled_orbital": {"eV": 3.34, "percent_on_the_guest": 0}, "lowest_empty_orbital": {"eV": 6.54, "percent_on_the_guest": 1}}}}}, "structure": {"host": {"relaxed_in": "r²SCAN", "relaxed_by": "our DFT code", "cell": {"a": 9.766, "b": 6.092, "c": 7.183, "beta": 132.7}, "sites": [["Al", "2a", 0, 0, 0], ["Al", "2a", 0.0951, 0, 0.6771], ["Al", "2a", 0.5158, 0, 0.004], ["Al", "4b", 0.2637, 0.2519, 0.5113], ["Al", "4b", 0.3422, 0.2447, 0.1726], ["B", "2a", 0.5887, 0, 0.6741], ["N", "2a", 0.3234, 0, 0.0039], ["N", "2a", 0.4203, 0, 0.671], ["N", "2a", 0.7938, 0, 0.9766], ["N", "2a", 0.9055, 0, 0.6749], ["N", "4b", 0.0727, 0.2707, 0.5221], ["N", "4b", 0.1504, 0.2458, 0.1743]], "starting_structure": "an ordered model of a disordered alloy, made by putting other elements into a structure from the Materials Project or the Crystallography Open Database and relaxing it with the learned potential PET-OMat"}, "defect_in_r²SCAN": {"supercell_vectors_Å": [[9.766, 0.0, 0.005], [4.883, -9.137, 0.003], [-0.018, 0.0, -10.558]], "the_16_nearest_atoms_from_the_guest_by_charge_Å": {"+6": [["N", -1.67, 0.21, -0.15], ["N", 0.51, 0.24, -1.6], ["N", 0.41, 1.61, 0.73], ["Al", -1.04, 2.09, -0.59], ["Al", -2.5, -1.14, 0.92], ["Al", -0.22, -2.9, -0.05], ["N", 2.96, 0.0, 0.11], ["Al", -0.18, -1.26, -2.69], ["Al", 2.41, 1.55, 0.93], ["Al", 2.44, 0.21, -1.75], ["Al", -0.16, -1.19, 2.84], ["Al", -0.23, 1.84, 2.58], ["Al", -2.57, 0.23, -1.88], ["N", 0.43, -2.71, -1.71], ["B", 2.84, -1.29, 0.91], ["Al", 0.14, 1.78, -2.76]], "+5": [["N", -1.6, 0.54, -0.02], ["N", 0.58, 0.56, -1.5], ["Al", -0.14, -2.5, 0.02], ["Al", -0.85, 2.37, -0.26], ["N", 0.53, 2.33, 0.98], ["Al", -0.1, -0.93, -2.61], ["Al", -2.45, -0.78, 1.05], ["N", 0.54, -2.39, -1.66], ["Al", -0.07, -0.76, 2.94], ["Al", 2.51, 0.58, -1.62], ["N", 3.02, 0.42, 0.24], ["Al", -2.48, 0.6, -1.75], ["N", -1.98, -2.46, 0.28], ["B", 2.9, -0.88, 1.03], ["Al", 2.39, 1.99, 1.05], ["Al", 0.18, 2.16, -2.59]], "+4": [["N", -1.62, 0.67, -0.09], ["N", 0.6, 0.68, -1.54], ["Al", -0.15, -2.33, -0.14], ["Al", -0.84, 2.42, -0.24], ["Al", -2.45, -0.66, 0.94], ["Al", -0.02, -0.56, 2.69], ["Al", -0.07, -0.79, -2.67], ["N", 0.56, 2.57, 0.93], ["N", 0.57, -2.3, -1.82], ["N", -2.0, -2.35, 0.16], ["N", 3.04, 0.57, 0.15], ["Al", 2.5, 0.72, -1.71], ["B", 2.91, -0.72, 0.93], ["Al", -2.46, 0.72, -1.83], ["N", -1.86, -0.61, 2.66], ["Al", 2.39, 2.14, 0.94]], "+2": [["N", 1.57, -0.88, -0.5], ["B", 1.99, 0.4, 0.27], ["Al", -1.19, -1.62, -0.92], ["Al", -0.82, 0.16, 2.1], ["Al", -0.91, 1.91, -0.86], ["N", 2.2, 0.27, 1.81], ["N", 2.26, 1.66, -0.61], ["N", -0.39, -1.34, -2.58], ["N", -0.37, -2.9, 0.13], ["N", -0.29, 1.75, -2.56], ["Al", 1.46, -2.78, 0.2], ["Al", 1.47, -1.24, -2.51], ["N", -0.28, -1.4, 2.85], ["Al", -3.2, 0.38, 0.16], ["N", -2.93, -1.13, -0.91], ["N", -2.66, 0.21, 1.9]], "0": [["B", 1.93, 0.0, 0.02], ["Al", -0.79, 0.0, 2.02], ["Al", -0.86, 1.75, -0.95], ["Al", -0.86, -1.76, -0.95], ["N", 2.3, 0.0, 1.65], ["N", 2.36, 1.41, -0.78], ["N", 2.36, -1.42, -0.78], ["N", -0.18, 1.55, -2.66], ["N", -0.18, -1.55, -2.66], ["Al", -3.1, 0.0, 0.05], ["N", -0.13, 3.12, 0.02], ["N", -0.13, -3.12, 0.02], ["N", -0.17, 1.57, 2.74], ["N", -0.17, -1.58, 2.74], ["N", -2.62, 0.0, 1.83], ["N", -2.71, 1.7, -0.81]], "-2, not settled": [["B", 1.94, -0.02, 0.04], ["Al", -0.79, -0.01, 2.02], ["Al", -0.86, -1.76, -0.94], ["Al", -0.86, 1.76, -0.95], ["N", 2.33, -0.02, 1.64], ["N", 2.36, 1.4, -0.78], ["N", 2.36, -1.42, -0.76], ["N", -0.19, -1.55, -2.65], ["N", -0.17, 1.55, -2.66], ["Al", -3.09, 0.02, 0.05], ["N", -0.13, 3.11, 0.03], ["N", -0.12, -3.13, 0.01], ["N", -0.13, 1.54, 2.72], ["N", -0.16, -1.58, 2.73], ["N", -2.62, 0.04, 1.85], ["N", -2.71, -1.72, -0.79]]}}}, "notes": {"on all the methods": ["Charges from +6 to −2 were calculated, in a supercell of 96 atoms whose images lie 9.8 Å apart. There, at one mean-value k-point, away from Γ, VASP relaxed 317 defect structures with PBEsol, and then, with r²SCAN, the best at each charge that the defect held. A relaxation stops, often at its first step in the second functional, once it is predicted to gain under 4 meV more in the first or 8 meV in the second (16 after its first step), and that gain is counted. One that runs out of steps may have up to 50 meV left. The size correction (after Kumagai and Oba) uses a static permittivity of 8.9 to 9.6 by axis. Of the structures in PBEsol, 80 began from random distortions on the reported site, at charges of +6, +5, +4, +2, +1, 0, −1 and −2. Where PBEsol left other forms near the best there, the lowest few were relaxed in r²SCAN too. Last, twelve in PBEsol began from the best structure of a nearby charge. That stage found no clearly lower state that is counted. Since the first supercell's size can decide between close structures, one more of them, at a charge of +6, was relaxed in r²SCAN in a larger one too. So was one that came of relaxing a winner's structure at a nearby charge in the first supercell, at a charge of +5. For the charge +6 such a structure lies 0.22 eV (4% of HSE06's gap) below the earlier choice there, and 0.21 eV above it in the first supercell. It takes that one's place in both cells. A structure that was replaced didn't go on to the hybrids, in which it could be the lower. Each of three sites of N had its own search through the charges. The numbers here are for the site N2, on which the defect costs least in r²SCAN, to within 0.1 eV, in mid-gap. Of the six sites that N has, only three were calculated.", "The levels on the other sites are only for information, and are from r²SCAN's energies in the first supercell, counted from HSE06's valence-band top. On N6 it costs 1.28 eV more in mid-gap, and has (+6/+4) at 0.75 eV; (+4/+2) at 0.98 eV; (+2/0) at 1.46 eV; (0/−2) at 4.89 eV. On N4 it costs 2.18 eV more in mid-gap, and has (+6/+2) at 0.83 eV; (+2/0) at 1.81 eV; (0/−2) at 4.59 eV.", "No charge more positive than +6 was calculated, though it may reach one, so a level may be missing, and the formation energy too high.", "An electron that might trap itself beside it wasn't sought.", "Only the nearest neighbours are listed, so longer bonds may be left out.", "An element's sites are numbered in the order in which the structure lists them.", "Every value leaves out spin–orbit coupling, which in r²SCAN hardly changes the host's gap.", "The host was relaxed with its symmetry kept. On a coarser k-mesh that both codes took, VASP's gap with the supercell's PAW files differs from our DFT code's in HSE06 by −0.005 eV (−0.1%), and in DD-RSH-CAM by −0.019 eV (−0.3%).", "DD-RSH-CAM's share of exact exchange comes from the electronic permittivity in r²SCAN, and wasn't made self-consistent. Fitted to the screening in the random-phase approximation on r²SCAN's bands, its inverse range is 1.45 Å⁻¹.", "The search can still miss a lower structure. In 91 settled defects of a random sample, twelve further random starting structures at each charge that they held lowered the least energy at some Fermi level by over 0.1 eV in 11, in r²SCAN's first supercell. The median of those falls was 0.4 eV (17% of the gap), and the largest 1.9 eV. Counting unstable charges too, 27 of 424 states fell by over 0.1 eV. This record's values include no such further random structures.", "To scale any error here, 0.1 eV is 2% of this crystal's gap in HSE06. The tests and other runs of ours that the methods' notes cite mostly used earlier builds of the programs."], "on r²SCAN": ["Aligned by the mean electrostatic potential, HSE06's valence-band top lies 0.65 eV below r²SCAN's, and its conduction-band bottom 0.08 eV above r²SCAN's, whose gap is 4.35 eV with the supercell's settings. Unless it is said below, a deep level stays put while those edges move, so its depth changes by that edge's shift.", "With r²SCAN, VASP also relaxed the states that are stable or nearly so in a larger supercell, of 240 atoms whose images lie 14.4 Å apart, and corrected them likewise. That changed their energies by −0.25 eV at +6, −0.47 eV at +5, −0.51 eV at +4, −0.42 eV at +3, −0.13 eV at +2, −0.05 eV at +1, −0.04 eV at 0, +0.24 eV at −1 and +0.16 eV at −2. The results include those changes, while the structures and the relaxation that follows a capture are the first cell's. Any other charge takes the change of the nearest one that was repeated, or of that one's earlier structure where the larger cell chose another. Counting from the valence-band top, and with the structures that the larger cell chose, the first cell alone gave (+6/+4) at 0.84 eV; (+4/+2) at 1.11 eV; (+2/0) at 1.32 eV; (0/−2) at 4.85 eV. Not all of that is settled. A still larger cell might move (+6/+5) and (+4/+2) by up to as much again, either way.", "The level (+4/+2) takes more than one electron at once (negative U), and there the charge +3 lies 0.60 eV higher. The level (+2/0) takes more than one electron at once (negative U), and there the charge +1 lies 0.20 eV higher.", "At a charge of 0, it has 1 B at 1.93 Å and 3 Al at 2.17 Å, where N had 1 B at 1.63 Å and 3 Al at 1.90 Å. At a charge of +2, it has 1 N at 1.87 Å, 1 B at 2.05 Å and 2 Al at 2.21 to 2.26 Å, where N had 1 B at 1.63 Å and 3 Al at 1.90 Å (of which 1 Al is now 2.29 Å away), and lies 0.3 Å off the site, and one Al atom has moved 0.9 Å towards the defect's site. At a charge of −2, it has 1 B at 1.94 Å and 3 Al at 2.17 Å, where N had 1 B at 1.63 Å and 3 Al at 1.90 Å. At a charge of +4, it has 2 N at 1.77 Å, where N had 1 B at 1.63 Å and 3 Al at 1.90 Å (of which 3 Al are now 2.34 to 2.75 Å away and 1 B is now 3.14 Å away), and lies 1.4 Å off the site, and one Al atom has moved 1.8 Å away from the defect's site. At a charge of +5, with one unpaired electron and 51% of the atoms' spin on one P, it has 2 N at 1.70 Å, where N had 1 B at 1.63 Å and 3 Al at 1.90 Å (of which 3 Al are now 2.50 to 3.04 Å away and 1 B is now 3.21 Å away), and lies 1.5 Å off the site, and one Al atom has moved 1.9 Å away from the defect's site.", "These energies put the crystal 135 meV per atom above its competing phases of other formulas, so it is taken as level with them, which narrows the chemical potentials' range or fixes them.", "At a charge of +2 the defect can capture an electron from the conduction-band bottom, which frees 3.51 eV. The atoms then move, by 6.6 amu^½ Å in mass-weighted distance, and give 2.10 eV to phonons, so the emission peaks at 1.41 eV. Of that relaxation, 0.20 eV is the correction for the cell's size, mostly for the ions' polarisation beyond it. The motion and its forces are only those within the cell. Any error in HSE06's gap passes into these energies. So this capture's relaxation probably includes a step from one well to another, which one pair of parabolas doesn't describe, and no phonon energy, Huang–Rhys factor, barrier or width is given. This capture is at the level (+2/+1), 1.58 eV above the valence-band top and 3.51 eV below the conduction-band bottom. That isn't among the levels above, since the state at a charge of +1 misses being stable by 0.20 eV where it comes nearest. In that state, with one unpaired electron and 43% of the atoms' spin on one P, it has 1 B at 1.92 Å and 3 Al at 2.21 to 2.28 Å, where N had 1 B at 1.63 Å and 3 Al at 1.90 Å. The electron is taken from its band's edge, though by this method it first traps itself in this crystal, by perhaps 0.32 eV, which would lower the zero-phonon line by as much. In our tests of an earlier version of this method in GaN, emission peaks were 0.15 to 0.9 eV too low, or 4 to 26% of its gap.", "At a charge of +6 the correction for the cell's size is 7.0 eV. It takes the charge as a point, and hasn't been tested here at so high a charge, so what rests on that state is less sure than usual.", "At a charge of −2, but for the move of the conduction-band bottom to HSE06's, electrons are bound hardly more deeply than in the perfect crystal, if at all, and may lie on the host. So that charge isn't counted. Whether a charge more negative than 0 is stable isn't known, since that turns on an energy that this method can't give.", "These numbers aren't settled, and are only for information. With the Fermi level at the valence-band top, the formation energy came out at 7.56 eV at a charge of −1 and 12.23 eV at −2. Counted from the valence-band top, the runs put the level (0/−2) at 4.95 eV.", "N₂ is taken as no richer than at 1000 K and 1 bar, and all else is at 0 K. With the Fermi level less than 0.75 eV above the valence-band top its energy is below zero, so it would form until it had pushed the Fermi level back. No growth is in equilibrium with so unstable a crystal. ", "The size correction reaches 7.0 eV in the first supercell, so the energy at a charge of +6, +5, +4 and +3 is less sure. The charge +5 is stable by only 0.05 eV, which is within this method's error, so it may not be stable at all. Its structure at a charge of +6 isn't described here, and may differ by bonds that are broken or made. HSE06 often makes so wide a gap too narrow, by a few tenths of an eV or, in the widest, by over 2 eV, so levels may lie further from one edge or both than is given, and one just inside the true gap may be missed. The edges' error also passes into the formation energies of charged states, and of those with a shallow or localised carrier.", "The chemical potentials rest on energies at 0 K in r²SCAN, by our DFT code, of the elements, the host and any competing phases, each relaxed within its symmetry and searched for lower magnetic states in small cells. Those phases were picked from lists of known and predicted crystals by earlier calculations and learned potentials' estimates, so one may have been missed. Unmeasured cells that seem to be only the host with a little of the guest weren't counted.", "The formation energy depends only on the difference between the two chemical potentials, and other pairs may give the same."], "on HSE06": ["Our DFT code then relaxed the perfect cell and nine of the defect's structures in HSE06, on the same lattice. The perfect cell's atoms moved by up to 0.01 Å, which gained 0.01 eV, and the defect's structures were given the same moves beforehand. The valence-band top and the gap of 5.04 eV are HSE06's by our DFT code for the crystal's own cell, whose atoms were relaxed likewise, but on a k-mesh and with its symmetry kept. That narrowed the gap by 0.04 eV.", "The study in r²SCAN has these doubts. At a charge of −2, but for the move of the conduction-band bottom to HSE06's, electrons are bound hardly more deeply than in the perfect crystal, if at all, and may lie on the host. So that charge isn't counted. Whether a charge more negative than 0 is stable isn't known, since that turns on an energy that this method can't give. The hybrid started only from its structures, so a level beside a charge of −2 isn't settled here either.", "At each structure's end our DFT code searched for a lower electronic state, with the net spin free. The atoms were held in that search, so it can miss a state that is lower only once they have moved. For the states that count it found none more than 0.03 eV lower.", "With r²SCAN, VASP also relaxed the states that are stable or nearly so in a larger supercell, of 240 atoms whose images lie 14.4 Å apart, and corrected them likewise. That changed their energies by −0.25 eV at +6, −0.47 eV at +5, −0.51 eV at +4, −0.42 eV at +3, −0.13 eV at +2, −0.05 eV at +1, −0.04 eV at 0, +0.24 eV at −1 and +0.16 eV at −2. HSE06 wasn't run in that cell, and its energies at those charges are given the same changes. A still larger cell might move a level by up to as much again, either way. Any other charge takes the change of the nearest one that was repeated, or of that one's earlier structure where the larger cell chose another.", "As the Fermi level rises through the gap, the defect's charge seems to go from +6 to +4, then +2, then 0, then −2. (+6/+4) lies 0.68 eV above the valence-band top and 4.37 eV below the conduction-band bottom. It takes more than one electron at once, but there the charge +5 lies 0.02 eV higher, so near that a negative U isn't shown. (+4/+2) lies 1.26 eV above the valence-band top and 3.78 eV below the conduction-band bottom. It takes more than one electron at once (negative U), and there the charge +3 lies 0.72 eV higher. (+2/0) lies 1.34 eV above the valence-band top and 3.71 eV below the conduction-band bottom. It takes more than one electron at once (negative U), and there the charge +1 lies 0.37 eV higher. (0/−2) isn't settled, and came out 4.79 eV above the valence-band top and 0.25 eV below the conduction-band bottom. It takes more than one electron at once (negative U), and there the charge −1 lies 0.33 eV higher.", "Counting from the valence-band top, the study from r²SCAN's energies, in HSE06's gap of 5.08 eV on r²SCAN's structure, has (+6/+5) at 0.65 eV; (+5/+4) at 0.76 eV; (+4/+2) at 1.30 eV; (+2/0) at 1.37 eV; (0/−2) at 4.95 eV. Not all of that study's levels are settled.", "At a charge of 0, it has 1 B at 1.93 Å and 3 Al at 2.19 Å, where N had 1 B at 1.63 Å and 3 Al at 1.90 Å. At a charge of +2, it has 1 N at 1.85 Å, 1 B at 2.07 Å and 1 Al at 2.22 Å, where N had 1 B at 1.63 Å and 3 Al at 1.90 Å (of which 2 Al are now 2.27 to 2.30 Å away), and lies 0.3 Å off the site, and one Al atom has moved 0.9 Å towards the defect's site. At a charge of −2, it has 1 B at 1.94 Å and 3 Al at 2.19 Å, where N had 1 B at 1.63 Å and 3 Al at 1.90 Å. At a charge of +4, it has 2 N at 1.77 Å, where N had 1 B at 1.63 Å and 3 Al at 1.90 Å (of which 3 Al are now 2.33 to 2.75 Å away and 1 B is now 3.13 Å away), and lies 1.3 Å off the site, and one Al atom has moved 1.8 Å away from the defect's site.", "The defect's own relaxation in HSE06 gained 0.01 eV at +6, 0.02 eV at +5, 0.01 eV at +4, 0.03 eV at +3, 0.02 eV at +2, 0.01 eV at +1, 0.01 eV at 0, 0.02 eV at −1 and 0.02 eV at −2.", "The following capture's numbers are only for information, and aren't settled, since one of its two states isn't counted as stable. At a charge of +2 the defect can capture an electron from the conduction-band bottom, which frees 3.33 eV. The atoms then move, by 6.8 amu^½ Å in mass-weighted distance, and give 2.04 eV to phonons, so the emission peaks at 1.30 eV. Of that relaxation, 0.19 eV is the correction for the cell's size, mostly for the ions' polarisation beyond it. The motion and its forces are only those within the cell. Any error in HSE06's gap passes into these energies. So this capture's relaxation probably includes a step from one well to another, which one pair of parabolas doesn't describe, and no phonon energy, Huang–Rhys factor, barrier or width is given. This capture is at the level (+2/+1), 1.71 eV above the valence-band top and 3.33 eV below the conduction-band bottom. That isn't among the levels above, since the state at a charge of +1 misses being stable by 0.37 eV where it comes nearest. In that state, with one unpaired electron and 45% of the atoms' spin on one P, it has 1 B at 1.93 Å and 3 Al at 2.22 to 2.29 Å, where N had 1 B at 1.63 Å and 3 Al at 1.90 Å.", "That near the conduction-band bottom, and at so high a charge, (0/−2) may not lie in the gap at all, given the error of the correction for the cell's size. At a charge of +6 the correction for the cell's size is 6.0 eV. It takes the charge as a point, and hasn't been tested here at so high a charge, so what rests on that state is less sure than usual.", "HSE06 often makes so wide a gap too narrow, by a few tenths of an eV or, in the widest, by over 2 eV, so levels may lie further from one edge or both than is given, and one just inside the true gap may be missed."], "on DD-RSH-CAM": ["Our DFT code then relaxed the perfect cell and nine of the defect's structures in DD-RSH-CAM, on the same lattice. The perfect cell's atoms hardly moved. The valence-band top and the gap of 5.89 eV are DD-RSH-CAM's by our DFT code for the crystal's own cell, whose atoms were relaxed likewise, but on a k-mesh and with its symmetry kept. That hardly changed the gap. DD-RSH-CAM's share of exact exchange falls from 100% at short range to 23% at long range, which is the inverse of the crystal's electronic permittivity, and is half way between at 0.3 Å.", "The study in r²SCAN has these doubts. At a charge of −2, but for the move of the conduction-band bottom to HSE06's, electrons are bound hardly more deeply than in the perfect crystal, if at all, and may lie on the host. So that charge isn't counted. Whether a charge more negative than 0 is stable isn't known, since that turns on an energy that this method can't give. The hybrid started only from its structures, so a level beside a charge of −2 isn't settled here either.", "At each structure's end our DFT code searched for a lower electronic state, with the net spin free. The atoms were held in that search, so it can miss a state that is lower only once they have moved. For the states that count it found none more than 0.03 eV lower.", "With r²SCAN, VASP also relaxed the states that are stable or nearly so in a larger supercell, of 240 atoms whose images lie 14.4 Å apart, and corrected them likewise. That changed their energies by −0.25 eV at +6, −0.47 eV at +5, −0.51 eV at +4, −0.42 eV at +3, −0.13 eV at +2, −0.05 eV at +1, −0.04 eV at 0, +0.24 eV at −1 and +0.16 eV at −2. DD-RSH-CAM wasn't run in that cell, and its energies at those charges are given the same changes. A still larger cell might move a level by up to as much again, either way. Any other charge takes the change of the nearest one that was repeated, or of that one's earlier structure where the larger cell chose another.", "As the Fermi level rises through the gap, the defect's charge seems to go from +6 to +4, then +2, then 0, then −2. (+6/+4) lies 1.25 eV above the valence-band top and 4.64 eV below the conduction-band bottom. It takes more than one electron at once, but there the charge +5 lies 0.02 eV higher, so near that a negative U isn't shown. (+4/+2) lies 1.85 eV above the valence-band top and 4.05 eV below the conduction-band bottom. It takes more than one electron at once (negative U), and there the charge +3 lies 0.76 eV higher. (+2/0) lies 1.97 eV above the valence-band top and 3.92 eV below the conduction-band bottom. It takes more than one electron at once (negative U), and there the charge +1 lies 0.49 eV higher. (0/−2) isn't settled, and came out 5.40 eV above the valence-band top and 0.50 eV below the conduction-band bottom. It takes more than one electron at once (negative U), and there the charge −1 lies 0.33 eV higher.", "Counting from the valence-band top, the study from r²SCAN's energies, in HSE06's gap of 5.1 eV, has (+6/+5) at 0.65 eV; (+5/+4) at 0.76 eV; (+4/+2) at 1.30 eV; (+2/0) at 1.37 eV; (0/−2) at 4.95 eV. That puts (+6/+5) 4.43 eV, (+5/+4) 4.32 eV, (+4/+2) 3.79 eV, (+2/0) 3.71 eV and (0/−2) 0.14 eV below HSE06's conduction-band bottom. Not all of that study's levels are settled.", "At a charge of 0, it has 1 B at 1.94 Å and 3 Al at 2.19 Å, where N had 1 B at 1.63 Å and 3 Al at 1.90 Å. At a charge of +2, it has 1 N at 1.84 Å, 1 B at 2.09 Å and 1 Al at 2.21 Å, where N had 1 B at 1.63 Å and 3 Al at 1.90 Å (of which 2 Al are now 2.27 to 2.30 Å away), and lies 0.3 Å off the site, and one Al atom has moved 0.9 Å towards the defect's site. At a charge of −2, it has 1 B at 1.95 Å and 3 Al at 2.19 Å, where N had 1 B at 1.63 Å and 3 Al at 1.90 Å. At a charge of +4, it has 2 N at 1.75 Å, where N had 1 B at 1.63 Å and 3 Al at 1.90 Å (of which 3 Al are now 2.34 to 2.81 Å away and 1 B is now 3.15 Å away), and lies 1.4 Å off the site, and one Al atom has moved 1.8 Å away from the defect's site.", "The defect's own relaxation in DD-RSH-CAM gained 0.03 eV at +6, 0.05 eV at +5, 0.03 eV at +4, 0.05 eV at +3, 0.04 eV at +2, 0.02 eV at +1, 0.02 eV at 0, 0.03 eV at −1 and 0.03 eV at −2.", "The following capture's numbers are only for information, and aren't settled, since one of its two states isn't counted as stable. At a charge of +2 the defect can capture an electron from the conduction-band bottom, which frees 3.43 eV. The atoms then move, by 6.9 amu^½ Å in mass-weighted distance, and give 1.92 eV to phonons, so the emission peaks at 1.51 eV. Of that relaxation, 0.19 eV is the correction for the cell's size, mostly for the ions' polarisation beyond it. The motion and its forces are only those within the cell. Any error in DD-RSH-CAM's gap passes into these energies. So this capture's relaxation probably includes a step from one well to another, which one pair of parabolas doesn't describe, and no phonon energy, Huang–Rhys factor, barrier or width is given. This capture is at the level (+2/+1), 2.47 eV above the valence-band top and 3.43 eV below the conduction-band bottom. That isn't among the levels above, since the state at a charge of +1 misses being stable by 0.49 eV where it comes nearest. In that state, with one unpaired electron and 46% of the atoms' spin on one P, it has 1 B at 1.94 Å and 3 Al at 2.23 to 2.30 Å, where N had 1 B at 1.63 Å and 3 Al at 1.90 Å.", "At a charge of +6 the correction for the cell's size is 6.0 eV. It takes the charge as a point, and hasn't been tested here at so high a charge, so what rests on that state is less sure than usual."]}, "run_times": ["HSE06 single point, with a search for lower states, in our DFT code, 2 runs (96 atoms): 156 to 279 s each on 8 vCPUs (AMD EPYC).", "HSE06 relaxation, with a search for lower states, in our DFT code, 10 runs (96 atoms): 151 to 2,258 s each on 8 vCPUs (AMD EPYC, Intel Xeon).", "HSE06 band edges of the host in our DFT code (16 atoms): 18 s on 16 vCPUs (AMD EPYC).", "HSE06 relaxation of the host's own cell in our DFT code (16 atoms): 50 s on 8 vCPUs (AMD EPYC).", "HSE06 band edges of the host in our DFT code (16 atoms): 128 s on 8 vCPUs (Intel Xeon).", "DD-RSH-CAM single point, with a search for lower states, in our DFT code, 2 runs (96 atoms): 243 to 611 s each on 8 vCPUs (AMD EPYC, Intel Xeon).", "DD-RSH-CAM relaxation, with a search for lower states, in our DFT code, 10 runs (96 atoms): 151 to 3,440 s each on 8 vCPUs (AMD EPYC, Intel Xeon).", "DD-RSH-CAM band edges of the host in our DFT code (16 atoms): 27 s on 16 vCPUs (AMD EPYC).", "DD-RSH-CAM relaxation of the host's own cell in our DFT code (16 atoms): 93 s on 8 vCPUs (AMD EPYC).", "DD-RSH-CAM band edges of the host in our DFT code (16 atoms): 83 s on 8 vCPUs (AMD EPYC).", "HSE06 single point of a reference in our DFT code, 2 runs (2 to 4 atoms): 8 to 54 s each on 8 vCPUs (AMD EPYC, Intel Xeon).", "r²SCAN single point, with a search for lower states, in our DFT code, 7 runs (96 atoms): 30 to 167 s each on 8 vCPUs (AMD EPYC, Intel Xeon).", "r²SCAN single point of a reference in our DFT code, 2 runs (2 to 4 atoms): 3 to 4 s each on 8 vCPUs (AMD EPYC).", "G₀W₀ of the host in our DFT code (16 atoms): 20 s on 16 vCPUs (AMD EPYC).", "G₀W₀ of a doped supercell in our DFT code, 4 runs (96 atoms): 58 to 122 s each on 16 vCPUs (AMD EPYC, Intel Xeon)."]}